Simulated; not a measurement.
{"formula": "La6CoPdPt2", "space_group": "R3", "property": "plasma frequency and Fermi velocity", "method": {"name": "r²SCAN", "program": "The DFT code and BoltzTraP2 26.3.1", "known_error": "In our tests on 28 metals, its plasma frequencies missed the measured ones by 13% in the median and were mostly too high, most of all in the magnets Fe and FeSn, at 1.7 and 2.6 times the measured."}, "notes": ["BoltzTraP2 interpolated the bands from 980 irreducible k-points. The sums over the Fermi surface are at 300 K, without spin–orbit coupling. The plasma frequency is Drude's, unscreened. All electrons are taken to have one mean free path λ, which isn't calculated. Correlations that make electrons heavier are left out.", "The remaining notes are on the crystal's structure and ground state.", "r²SCAN puts the magnetic metals Cr, Fe and Co too low in energy beside many of their compounds, so one that has been made can seem unstable, most of all where that element is among its competing phases."], "values": {"plasma_frequency_eV": 2.05, "rms_fermi_velocity_1e5_m_per_s": 2.57, "resistivity_times_mean_free_path_1e-16_ohm_m2": 33.8, "lowest_plasma_frequency_eV": 1.88, "highest_plasma_frequency_eV": 2.35, "resistivity_times_mean_free_path_along_best_axis_1e-16_ohm_m2": 26.5, "resistivity_times_mean_free_path_along_worst_axis_1e-16_ohm_m2": 39.2}, "structure": {"cell": {"a": 7.191, "c": 19.969}, "sites": [["La", "9b", 0.0017, 0.6591, 0], ["La", "9b", 0.0382, 0.3452, 0.8273], ["Co", "3a", 0, 0, 0.0694], ["Pd", "3a", 0, 0, 0.5699], ["Pt", "3a", 0, 0, 0.4252], ["Pt", "3a", 0, 0, 0.9201]], "relaxed_in": "r²SCAN", "starting_structure": "a calculated one from the Alexandria database"}, "ground_state": {"method": "r²SCAN", "program": "dft", "energy_above_hull_meV_per_atom": 108, "magnetic_order": "none"}, "notes_on_the_results": {"notes": ["The plasma frequency is 1.88 eV in the ab plane and 2.35 along c, with a root mean square of 2.05. On their own k-mesh, these sums have 0.72 states per eV and atom at the Fermi level.", "The resistivity times λ is 39.2 × 10⁻¹⁶ Ω m² in the ab plane and 26.5 along c, with a harmonic mean of 33.8."]}, "run_times": {"this_property": ["r²SCAN single point with band energies, 7 runs (10 atoms, 196 k-points): from 18 s (bands at 56 k-points) to 1.8 min (bands at 980 k-points) on 16 vCPUs (AMD EPYC), summing to 6.7 min.", "BoltzTraP2, band interpolation and Boltzmann transport, 4 runs (10 atoms, 7 bands): from 3 s (56 irreducible k-points) to 7 s (980 irreducible k-points) on 4 vCPUs (AMD EPYC), summing to 17 s.", "Together these used 1.8 vCPU-hours."]}}